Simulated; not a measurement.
{"step": "the S vacancy + H₂ → 2 H on its cations", "site": "a vacancy of S", "place": "1.5 Å into the monolayer MoS₂ from interface 2, monolayer MoS₂ over amorphous HfO₂", "stack": "amorphous HfO₂ on monolayer MoS₂", "series": ["the reactions of one S vacancy (at S14, a vacancy of S) in a stack of amorphous HfO₂ on monolayer MoS₂, by the reagent"], "model": "The clean cell has 198 atoms and is 12.7 × 11.0 Å in the plane. It repeats 6 Å of monolayer MoS₂ and 13 Å of amorphous HfO₂, with no vacuum. The periodic stack alternates unstrained monolayer MoS₂ with amorphous HfO₂, whose outermost O atoms are 11 Å apart, across van der Waals gaps. One S atom has a weak bond of 2.9 Å to an exposed Hf. The oxide's faces have 2.9 hydroxyl groups per nm². The oxide was melted and quenched alone, between flat walls, on the learned potential NEP89, and then annealed on the learned potential PET-MAD, while a restraint kept the film from polarising along the normal. This one was chosen from 8 that r²SCAN+rVV10 relaxed, by their energies, gaps, built-in fields and odd coordinations. r²SCAN+rVV10 aged it by keeping whichever of 252 local disturbances lowered it without ordering the glass further, and relaxed its atoms and its period. It is one model of many possible local structures.", "method": "Plane-wave PAW DFT in our DFT code, with waves that fade out about a cutoff of 510 eV and end at 561, the one k-point (¼, ¼, ¼) and 0.01 eV of Gaussian smearing. A model of springs sketched routes for this step, with its possible partners and the sides from which they meet. A learned potential followed those, and proposed 2 routes. The meta-GGA r²SCAN took a single point at each one's top, and relaxed the ends of each, with all atoms free in a fixed lattice. It ran a climbing-image nudged elastic band of five inner images on 2 of them, and the one with about the lowest top is given, with a preference for the named bonds and for low ends. The screened hybrid HSE06 then relaxed that route's ends and band again. The values in the double range-separated hybrid HISS are single points on HSE06's structures. The values in the GGA RPBE are single points on r²SCAN's structures. In this stack r²SCAN has rVV10 and HSE06 has D3(BJ), and the others have no dispersion. The periodic images of each stage's fitted dipole are removed by this study's own model of layered dielectrics. In the model that corrects for periodic images, the sheet has its bulk crystal's permittivities over one layer's spacing, and a further 0.6 Å of vacuum, with smoothed edges, parts it from the insulator on each side. That width was fitted to the far atoms' potentials in 58 charged states of such stacks with glasses, and in five with h-BN. Every functional's start, top and end were solved with a search for lower electronic states. This is one step at one site of one model, and another mechanism can be lower. The energies have no vibrations, tunnelling or temperature.", "known_errors": "Against 10 measured activation energies of H₂'s reaction with dangling bonds and of the H's loss, with zero-point terms, HSE06 was 0.35 eV off on average (16% of their size). That missed our marks, but beat predicting no change between like cases. The others' mean misses were: HISS 0.36 eV (17%), r²SCAN 0.39 eV (18%). At the Si and Ge of a channel, its barriers counted from H₂ in the gas were on average 0.33 eV too low (21%), and its energies to free an H atom 0.48 eV too high (18%). Some of the measured barriers count from H₂ dissolved in the oxide, which could move that first error by 0.1 eV (6%) either way. Those are all in Si, SiGe, SiC or SiO₂, and no other material's, passivant's or step's energy was checked. In 162 cases drawn at random, a wider search from another seed found a top over 0.1 eV lower in r²SCAN for 11, by up to 1.05 eV (65% of its barrier). In 124 cases, VASP's r²SCAN barrier on the same structures differed by 0.01 eV on average (0.9%). A site alone was relaxed once from the clean stack's structure, with no search for lower forms. ", "notes": ["In HSE06, HISS and r²SCAN the top is lower with more unpaired spins than the path had, and has that state's energy, without a relaxation of its own."], "conventions": "The reaction energy is the end's less the start's. Each is this route's own local minimum, with the reactants or the products side by side, and their lowest form can lie well under it. Atoms keep their numbers in the clean stack, but for added ones and the site's own H, which follow those, and z runs across the layers. Each near atom is given in one periodic image, so a bond may cross the cell's edge. An IAO charge is an atom's charge in our DFT code's intrinsic atomic orbitals.", "bonds_in_HSE06": {"broken": ["Hf76–H200", "H199–H200"], "formed": ["Mo12–H200", "Mo23–H200", "Mo26–H199"]}, "barrier_eV": {"HSE06": 0.58, "HISS": 0.46, "r²SCAN": 0.69, "RPBE": 0.56}, "reverse_barrier_eV": {"HSE06": 1.07, "HISS": 0.93, "r²SCAN": 0.94, "RPBE": 0.82}, "reaction_energy_eV": {"HSE06": -0.49, "HISS": -0.47, "r²SCAN": -0.24, "RPBE": -0.26}, "eV over the neutral site alone and H₂ in the gas": {"start": {"HSE06": -0.08, "HISS": 0.11, "r²SCAN": -0.03, "RPBE": 0.49}, "top": {"HSE06": 0.51, "HISS": 0.57, "r²SCAN": 0.67, "RPBE": 1.05}, "end": {"HSE06": -0.57, "HISS": -0.36, "r²SCAN": -0.27, "RPBE": 0.22}}, "agreement_of_the_functionals": {"spread_of_the_barrier": "0.23 eV, or 40% of HSE06's barrier", "all_give_the_reaction_energy_one_sign": true}, "paths": {"HSE06": {"distance_along_it_angstrom": [0.0, 0.96, 1.74, 3.0, 4.05, 5.1, 6.17], "uncorrected_energy_eV": [0.0, 0.05, 0.1, 0.63, 0.2, -0.47, -0.49], "lengths_angstrom": {"Mo12–H200": [3.85, 3.61, 3.43, 2.84, 2.25, 1.84, 1.84], "Mo23–H199": [4.33, 3.99, 3.88, 3.44, 3.05, 2.77, 2.68], "Mo23–H200": [3.91, 4.1, 3.68, 2.88, 2.26, 1.87, 1.87], "Mo26–H199": [3.36, 3.31, 3.18, 2.31, 1.75, 1.68, 1.68], "Hf76–H200": [2.34, 2.39, 2.65, 3.6, 4.38, 4.72, 4.81], "H199–H200": [0.75, 0.75, 0.75, 0.77, 1.01, 1.76, 1.75]}}, "r²SCAN": {"distance_along_it_angstrom": [0.0, 1.01, 1.8, 3.14, 4.11, 5.3, 5.96], "uncorrected_energy_eV": [0.0, 0.04, 0.12, 0.7, 0.34, -0.24, -0.24], "lengths_angstrom": {"Mo12–H200": [3.9, 3.6, 3.35, 2.77, 2.21, 1.83, 1.84], "Mo23–H199": [4.35, 4.03, 3.85, 3.39, 3.01, 2.62, 2.65], "Mo23–H200": [3.95, 4.11, 3.65, 2.81, 2.22, 1.88, 1.87], "Mo26–H199": [3.37, 3.35, 3.28, 2.27, 1.75, 1.69, 1.69], "Hf76–H200": [2.32, 2.39, 2.74, 3.71, 4.41, 4.78, 4.82], "H199–H200": [0.76, 0.75, 0.75, 0.78, 1.03, 1.72, 1.72]}}}, "hydrogen's_vibrations_in_r²SCAN": {"moving_atoms_with_all_others_held": ["H199", "H200"], "harmonic_modes_per_cm": {"start": [145, 332, 358, 683, 935, 4189], "top": ["611i", 405, 500, 557, 862, 3743], "end": [594, 647, 919, 1162, 1277, 1874], "H₂ in the gas": [4437]}, "zero_point_energy_to_add_eV": {"barrier": {"H": -0.036, "D": -0.025}, "top_over_H₂_in_the_gas": {"H": 0.1, "D": 0.07}, "reverse_barrier": {"H": -0.025, "D": -0.018}, "reaction_energy": {"H": -0.011, "D": -0.007}}}, "rates": {"about": "Estimates as (kT/h) exp(−barrier/kT), with any zero-point term above, and with no entropy or tunnelling. They are for atoms that already lie as at that end, so the supply of a reactant isn't in them. A barrier under 0.15 eV has none, nor has a path with no top between its ends, or an end that is held or that lies over a dip. The isotope ratio is from the harmonic partition functions of the modes above. An error of 0.1 eV is a factor of 18 at 125 °C, and of 6 at 400 °C.", "forward at 125 °C": {"log10_per_second": {"HSE06": 6.0, "HISS": 7.6, "r²SCAN": 4.6, "RPBE": 6.3}, "spread_in_decades": 3.0, "rate_over_that_with_D_for_every_moving_H": 1.8}, "forward at 400 °C": {"log10_per_second": {"HSE06": 9.1, "HISS": 10.0, "r²SCAN": 8.3, "RPBE": 9.2}, "spread_in_decades": 1.7, "rate_over_that_with_D_for_every_moving_H": 1.6}, "reverse at 125 °C": {"log10_per_second": {"HSE06": -0.3, "HISS": 1.5, "r²SCAN": 1.3, "RPBE": 2.9}, "spread_in_decades": 3.2, "rate_over_that_with_D_for_every_moving_H": 1.1}, "reverse at 400 °C": {"log10_per_second": {"HSE06": 5.3, "HISS": 6.4, "r²SCAN": 6.3, "RPBE": 7.2}, "spread_in_decades": 1.9, "rate_over_that_with_D_for_every_moving_H": 1.1}}, "electrons_in_HSE06": {"gap of monolayer MoS₂, eV": 2.12, "start": {"iao_charges": {"H199": 0.01, "H200": 0.04, "Mo26": 0.37, "Mo12": 0.37, "Mo23": 0.37}, "localised orbitals over the valence edge of monolayer MoS₂": [{"eV": -0.12, "spin": "both", "filling": 1.0, "largest_shares": {"Mo23": 0.13, "Mo12": 0.12, "Mo26": 0.11, "S13": 0.06}}, {"eV": 1.77, "spin": "both", "filling": 0.0, "largest_shares": {"Mo26": 0.25, "Mo12": 0.19, "Mo23": 0.13}}]}, "top": {"iao_charges": {"H199": 0.01, "H200": 0.0, "Mo26": 0.41, "Mo12": 0.36, "Mo23": 0.37}, "hirshfeld_spins": {"Mo12": -0.49, "Mo23": 0.48}, "localised orbitals over the valence edge of monolayer MoS₂": [{"eV": 0.32, "spin": "down", "filling": 1.0, "largest_shares": {"Mo12": 0.28, "Mo23": 0.06, "H200": 0.06}}, {"eV": 0.35, "spin": "up", "filling": 1.0, "largest_shares": {"Mo23": 0.28, "Mo12": 0.07, "H200": 0.06, "S11": 0.05}}, {"eV": 1.86, "spin": "up", "filling": 0.0, "largest_shares": {"Mo26": 0.17, "Mo12": 0.16, "Mo23": 0.13, "H200": 0.05}}]}, "end": {"iao_charges": {"H199": -0.12, "H200": -0.16, "Mo26": 0.35, "Mo12": 0.45, "Mo23": 0.45}, "localised orbitals over the valence edge of monolayer MoS₂": [{"eV": -0.29, "spin": "both", "filling": 1.0, "largest_shares": {"Mo26": 0.07, "Mo23": 0.06, "Mo12": 0.06, "Mo38": 0.06}}, {"eV": -0.2, "spin": "both", "filling": 1.0, "largest_shares": {"Mo26": 0.08, "Mo38": 0.06, "Mo12": 0.05, "Mo17": 0.05}}, {"eV": 1.75, "spin": "both", "filling": 0.0, "largest_shares": {"Mo23": 0.24, "Mo12": 0.23, "H200": 0.06, "Mo26": 0.05}}]}}, "ends_in_HSE06": {"start": [{"atom": "H199", "bonds_angstrom": {"H200": 0.755}}, {"atom": "H200", "bonds_angstrom": {"H199": 0.755, "Hf76": 2.341}, "bond_angles_degrees": [81.1]}, {"atom": "Mo26", "bonds_angstrom": {"S15": 2.355, "S13": 2.361, "S27": 2.376, "S28": 2.379, "S16": 2.39}}, {"atom": "Mo12", "bonds_angstrom": {"S13": 2.359, "S4": 2.371, "S43": 2.372, "S5": 2.381, "S44": 2.39}}, {"atom": "Mo23", "bonds_angstrom": {"S13": 2.347, "S25": 2.371, "S11": 2.376, "S24": 2.376, "S10": 2.377}}], "end": [{"atom": "H199", "bonds_angstrom": {"Mo26": 1.677}}, {"atom": "H200", "bonds_angstrom": {"Mo12": 1.844, "Mo23": 1.869}, "bond_angles_degrees": [109.1]}, {"atom": "Mo26", "bonds_angstrom": {"H199": 1.677, "S15": 2.37, "S28": 2.377, "S16": 2.385, "S27": 2.387, "S13": 2.409}}, {"atom": "Mo12", "bonds_angstrom": {"H200": 1.844, "S4": 2.344, "S5": 2.365, "S13": 2.37, "S44": 2.405, "S43": 2.42}}, {"atom": "Mo23", "bonds_angstrom": {"H200": 1.869, "S10": 2.354, "S13": 2.357, "S11": 2.363, "S25": 2.382, "S24": 2.423}}]}, "near_atoms_in_HSE06_angstrom": {"start": {"H200": [-0.08, 0.27, -1.24], "H199": [-0.73, 0.67, -1.2], "Mo26": [-0.05, 1.46, 1.99], "Mo12": [-1.58, -1.21, 1.99], "Mo23": [1.49, -1.21, 2.02], "S16": [-1.59, 2.4, 0.42], "S28": [1.5, 2.38, 0.44], "S25": [3.01, -0.3, 0.44], "S44": [-3.13, -0.33, 0.4], "O140": [0.31, -1.33, -2.95], "S5": [-1.58, -3.01, 0.44], "S11": [1.48, -3.01, 0.46], "O181": [1.74, 0.67, -2.98], "S13": [-0.05, -0.32, 3.55], "Hf76": [-0.51, 0.49, -3.53], "O136": [-2.42, 1.24, -2.85], "Mo48": [-3.18, 1.49, 1.93], "Mo38": [3.09, 1.5, 1.98], "S15": [-1.61, 2.4, 3.48], "S27": [1.5, 2.42, 3.52], "Mo9": [-0.06, -3.96, 2.0], "S43": [-3.23, -0.34, 3.46], "S24": [3.12, -0.34, 3.51], "Mo1": [-1.63, 4.25, 1.96], "Mo6": [1.51, 4.26, 1.96], "S4": [-1.65, -3.02, 3.52], "S10": [1.56, -3.04, 3.53], "Mo42": [-4.8, -1.23, 1.9], "Mo35": [4.69, -1.23, 1.92], "Mo41": [-3.21, -3.96, 1.95], "Mo20": [3.11, -3.97, 1.94]}, "top, those over 0.1 Å from the start": {"H200": [0.0, 0.0, 0.0], "H199": [0.11, 0.66, -0.38], "Mo26": [0.01, 1.4, 1.81], "Mo12": [-1.52, -1.33, 2.0], "Mo23": [1.53, -1.33, 2.04], "S28": [1.63, 2.43, 0.37], "S25": [3.06, -0.39, 0.46], "S44": [-3.07, -0.41, 0.4], "S5": [-1.51, -3.09, 0.42], "S15": [-1.51, 2.32, 3.39], "S27": [1.52, 2.34, 3.43]}, "end, those over 0.1 Å from the start": {"H200": [-0.05, -1.36, 0.87], "H199": [0.0, 0.38, 0.67], "Mo12": [-1.55, -1.46, 1.93], "Mo23": [1.47, -1.46, 1.95], "S16": [-1.58, 2.29, 0.39], "S25": [3.02, -0.48, 0.43], "S44": [-3.12, -0.5, 0.37], "S5": [-1.58, -3.26, 0.39], "S11": [1.51, -3.26, 0.42], "S13": [-0.04, -0.47, 3.46], "Mo48": [-3.17, 1.35, 1.89], "Mo38": [3.11, 1.36, 1.94], "S15": [-1.66, 2.26, 3.48], "S27": [1.58, 2.28, 3.52], "Mo9": [-0.05, -4.15, 2.0], "S43": [-3.2, -0.5, 3.41], "S24": [3.12, -0.5, 3.45], "Mo1": [-1.63, 4.1, 1.96], "Mo6": [1.55, 4.11, 1.98], "S4": [-1.65, -3.2, 3.5], "S10": [1.58, -3.22, 3.51], "Mo42": [-4.79, -1.39, 1.88], "Mo35": [4.7, -1.39, 1.89], "Mo41": [-3.2, -4.12, 1.93], "Mo20": [3.13, -4.14, 1.94]}}, "other_routes_in_r²SCAN": ["Its top lies 0.03 eV over the given one's."], "run_times": ["r²SCAN relaxation in our DFT code (198 atoms): 98 s on 16 vCPUs (AMD EPYC).", "r²SCAN single point with a search for lower states in our DFT code, 7 runs (197 to 199 atoms): 454 to 1,685 s each on 16 vCPUs (AMD EPYC, Intel Xeon, Intel Xeon 6975P-C).", "sketches of the reaction's routes from a model of springs: 3 s on 2 vCPUs (AMD EPYC).", "searches for saddles and their ends with a learned potential, and not DFT (199 atoms): 31 s on one shared H100.", "r²SCAN single point in our DFT code, 2 runs (199 atoms): 74 to 390 s each on 16 vCPUs (Intel Xeon, Intel Xeon 6975P-C).", "r²SCAN relaxation of a reaction's end in our DFT code, 5 runs (197 to 199 atoms): 173 to 367 s each on 16 vCPUs (AMD EPYC, Intel Xeon, Intel Xeon Platinum 8375C).", "r²SCAN elastic band in our DFT code, 2 runs (199 atoms): 1,400 to 1,535 s each on 16 vCPUs (AMD EPYC, Intel Xeon).", "HSE06 relaxation in our DFT code (198 atoms): 648 s on 16 vCPUs (AMD EPYC).", "HSE06 single point with a search for lower states in our DFT code (198 atoms): 58 s on one H200.", "HSE06 relaxation of a reaction's end in our DFT code, 2 runs (199 atoms): 518 to 679 s each on 16 vCPUs (AMD EPYC, Intel Xeon).", "HSE06 elastic band in our DFT code (199 atoms): 4,724 s on 32 vCPUs (Intel Xeon).", "HSE06 single point with a search for lower states in our DFT code, 6 runs (197 to 199 atoms): 61 to 106 s each on one H100.", "HSE06 relaxation of a reaction's end in our DFT code (197 atoms): 23 s on one H100.", "HISS single point with a search for lower states in our DFT code, 7 runs (197 to 199 atoms): 89 to 137 s each on one H100.", "RPBE single point with a search for lower states in our DFT code, 7 runs (197 to 199 atoms): 143 to 878 s each on 16 vCPUs (AMD EPYC, Intel Xeon, Intel Xeon 6975P-C).", "r²SCAN displacements of hydrogen in our DFT code, 3 runs (199 atoms): 426 to 850 s each on 16 vCPUs (AMD EPYC, Intel Xeon)."]}